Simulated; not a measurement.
{"formula": "MgRh2Ir", "space_group": "Imm2", "property": "orbital make-up of the electronic states", "method": {"name": "r²SCAN, with Löwdin's projections of the states", "program": "our DFT code", "known_error": "In our tests on 61 crystals, our DFT code and VASP agreed within 0.05 eV on a centre and 1 point on a share nine times in ten, but another choice of orbitals often changes a share by 10 to 60% of itself, and typically moves a centre by 0.1 eV, or by 0.3 for an early metal's d and 0.7 for a metal's p."}, "notes": ["Our DFT code projects the states on free atoms' orbitals, made orthogonal by Löwdin's method, and our own script averages over energy, so counts and shares are approximate.", "A shell's centre is the mean energy of the middle 80% of its filled states, over all its element's atoms, and its marks are the means around their 10% and 90% points. Its count includes its share of the bonds, so a formally empty shell has one too.", "Energies are from the Fermi level, and states are counted down to −12 eV. A shell may have gaps between its marks, so its centre is a mean and needn't be a level. Weight in a distant band can pull a mark far out, and the centre too.", "Densities of states are of both spins, and are converged to about 5%, except beside narrow peaks and in dips. Those at the Fermi level are averaged over about 0.1 eV, so beside a steep edge they take in its tail.", "The rest of the states lies in shells that aren't named, such as most elements' outer s, or in no orbital, as between the atoms. Most metals' empty p shells aren't projected on, so their neighbours' counts and shares take in part of that weight.", "These states are calculated without spin–orbit coupling, which would split Ir 5d."], "structure": {"cell": {"a": 2.746, "b": 8.715, "c": 4.752}, "sites": [["Mg", "2a", 0, 0, 0], ["Rh", "4d", 0, 0.2449, 0.3238], ["Ir", "2b", 0, 0.5, 0.0134]], "relaxed_in": "r²SCAN", "starting_structure": "a calculated one from the Open Quantum Materials Database"}, "values": {"filled_shells": {"Rh 4d": {"electrons_per_atom": 8.3, "centre_eV": -2.85, "lower_mark_eV": -5.2, "upper_mark_eV": -0.8}, "Ir 5d": {"electrons_per_atom": 8.1, "centre_eV": -3.17, "lower_mark_eV": -5.4, "upper_mark_eV": -0.8}}, "states_at_the_fermi_level_per_eV_per_atom": 0.56, "mean_states_per_eV_per_atom_in_ranges_from_the_fermi_level": {"−1.5 to 0 eV": 1.03, "−0.3 to 0 eV": 0.65, "0 to 0.3 eV": 0.57, "0 to 1.5 eV": 0.71}, "shares_at_the_fermi_level_percent": {"Rh 4d": 64, "Ir 5d": 24, "the rest": 11}, "states_at_the_fermi_level_per_eV_per_atom_of_its_element": {"Rh 4d": 0.72, "Ir 5d": 0.54}}, "ground_state": {"method": "r²SCAN", "program": "our DFT code", "energy_above_hull_meV_per_atom": 7, "magnetic_order": "none"}, "notes_on_the_results": {"notes": ["Within 1.5 eV of the Fermi level the density of states, per eV and atom and averaged over about 0.1 eV, is highest (1.55) at −1.35 eV. Within 1.5 eV of the Fermi level it is lowest (0.37) at the upper end of that range."]}, "run_times": {"this_property": ["Our DFT code, r²SCAN single point with density of states (4 atoms, 13×13×13 k-mesh, 25×25×25 k-mesh for the density of states): 43 s on 16 vCPUs (AMD EPYC)."]}}